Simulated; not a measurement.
{"material": "amorphous SiO₂/largely crystalline HfO₂ with an oxide layer of 75% Zr and 25% Ca", "family": "dipole layers between amorphous silica and largely crystalline hafnia", "design": {"dopant": "Zr", "codopant": "Ca", "share": 25}, "added_cations_1e14_per_cm2": {"Ca": 1.81, "Zr": 5.44}, "method": "Learned potentials made this structure. NEP89 quenched the two films, and PET-MAD relaxed them, and then, with every mass set to 25 u, melted the middle of the stack at 5000 K, held it at 3200 K for 4.5 ps, cooled it to 1400 K in 9 ps and then to 100 K, and relaxed it. r²SCAN at 500 eV (PAW, Γ point, dipole correction) then relaxed it for up to 12 steps, towards 0.12 eV/Å. Atoms tagged 0 stayed where the potentials put them, and those tagged 2 moved as one body. The undoped stacks' and crystalline oxides' values were calculated beforehand in the DFT code, with the same PAW files. A threshold shift is the vacuum step of a blank, which is the same stack with a layer of HfO₂, less this stack's.", "check_against_measurements": "This method missed its check: for six elements, differences between mean shifts were 0.32 V off, where 0.25 was allowed and predicting no change gives 0.44. That supports a large change's direction, and not its size. The other quantities are unchecked. No measured shift was compared for Ca. No measured shift was compared for Zr.", "limits": "There is no silicon channel, gate metal or fixed charge, and the layer was put at the interface by hand. The potentials have no explicit long-range electrostatics. PET-MAD's energies favour large dipoles more than r²SCAN's do, so it probably exaggerates differences between layers. The slab's free faces can set its gap. The melt's height is fixed by an assumed volume for each oxide, which the added thickness mostly repeats.", "note": "This is one small glass. Its step scatters from glass to glass by 0.6 to 1.2 V, depending on the layer, so only the mean of many is a prediction. A state's shares are as the DFT code divides it among the atoms, and another division would give other shares.", "zero_of_the_shifts": "The blank only adds HfO₂ to HfO₂, which should shift nothing, yet its vacuum step lies 0.26 ± 0.05 V from that of the stack with no layer, for an unknown cause. So the zero of these shifts is unsure by about that much, and those from the blank were mostly more negative than the measured ones.", "threshold_shift_of_all_cells_V": {"mean": -0.308, "standard_error": 0.065, "cells": 126, "mean_from_the_stack_with_no_layer": -0.053}, "r2SCAN": {"vacuum_step_hafnia_less_silica_eV": -1.408, "slab_gap_eV": 3.913, "highest_filled_state_shares": {"O": 0.94, "Si": 0.05, "Hf": 0.0, "Zr": 0.0, "Ca": 0.01}, "lowest_empty_state_shares": {"O": 0.56, "Si": 0.41, "Hf": 0.01, "Zr": 0.01, "Ca": 0.01}, "threshold_shift_V": -0.053, "largest_force_left_eV_per_angstrom": 0.083, "dopants": {"Ca": {"effective_coordination_number": 4.85, "oxygen_bond_angstrom": 2.358, "share_of_its_oxygens_on_Si": 0.36, "share_of_its_oxygens_on_Hf": 0.55}, "Zr": {"effective_coordination_number": 4.99, "oxygen_bond_angstrom": 2.066, "share_of_its_oxygens_on_Si": 0.36, "share_of_its_oxygens_on_Hf": 0.56}}, "Si_O_Si_bridges": 41, "oxygens_on_one_Si": 13, "O_O_bonds": 0}, "structure_from_the_learned_potentials": {"cell_angstrom": [10.5, 10.5, 29.0], "elements": "O Si O O O O O O O O O O O Si Si Si O O Si Si O O O O Si Si O Si Si O Si O Si O O O O Si O Si Si O O O Si O O O O O Si O O O O O O O Si O Si O Si O O Si Si Si Si O O O Hf O O Hf Hf O O O O O O O O O O O O Hf O O O Hf O Hf O O O O O O Hf O Hf O O Hf Hf Hf O O Hf O O O Hf Hf O O O O Hf O Hf Hf O Hf O Hf O Hf O O Hf Hf O O O Hf O O O Hf O Zr Zr O O O Zr O O Ca O O O O O O Zr Zr O Ca Zr O", "tags": "0110011100010000110011011111000110010011100000101001011000011110001100111112112222211121222111121121222111221121222211221121212211222112221112121111111111111111111111", "positions_angstrom": [[9.02, 7.674, 6.034], [9.04, 7.307, 11.798], [2.674, 6.988, 10.983], [6.569, 7.898, 8.644], [5.704, 0.952, 7.685], [3.0, 9.087, 12.578], [4.991, 0.134, 11.329], [2.459, 1.973, 9.572], [7.184, 9.766, 6.096], [5.627, 4.313, 5.468], [6.888, 3.154, 7.352], [1.156, 3.622, 11.501], [9.786, 10.264, 5.993], [10.114, 6.482, 6.372], [3.222, 9.884, 6.314], [6.782, 3.162, 5.724], [9.207, 3.475, 12.592], [2.628, 6.579, 13.591], [4.653, 4.762, 6.733], [9.652, 3.538, 6.008], [5.651, 6.075, 10.329], [9.991, 5.922, 11.785], [3.261, 10.345, 7.866], [5.897, 2.203, 9.749], [6.01, 6.354, 11.91], [2.453, 6.217, 9.658], [1.84, 9.977, 10.164], [6.886, 7.201, 15.643], [9.175, 4.836, 8.63], [6.327, 1.685, 5.234], [5.993, 0.391, 6.162], [7.111, 10.168, 9.961], [3.947, 10.471, 12.546], [0.166, 2.249, 5.867], [3.303, 5.57, 6.309], [7.745, 8.458, 16.323], [5.41, 5.811, 7.699], [2.508, 6.942, 6.726], [3.288, 3.892, 13.676], [4.61, 3.732, 12.717], [7.754, 8.828, 9.332], [2.224, 7.022, 8.318], [3.272, 8.268, 6.234], [9.987, 6.098, 7.964], [8.67, 9.215, 6.524], [1.891, 0.118, 5.692], [8.644, 7.881, 10.295], [4.352, 3.371, 7.57], [2.904, 1.188, 12.635], [10.084, 5.055, 5.562], [0.534, 0.724, 6.396], [9.699, 4.174, 9.982], [1.067, 7.062, 6.014], [5.444, 2.604, 13.546], [5.628, 4.983, 12.664], [8.748, 9.251, 8.146], [8.274, 3.358, 5.152], [9.363, 3.619, 7.592], [5.638, 2.512, 8.158], [3.89, 3.493, 11.264], [6.325, 0.886, 10.714], [4.9, 7.453, 12.313], [10.12, 4.301, 11.542], [4.597, 10.316, 5.594], [0.81, 0.624, 8.025], [6.348, 6.304, 8.899], [2.449, 3.269, 10.532], [3.302, 7.482, 12.485], [2.168, 0.381, 8.915], [7.698, 5.417, 8.894], [7.267, 1.454, 11.876], [2.396, 4.663, 9.517], [0.181, 7.67, 18.603], [8.974, 8.973, 18.405], [7.136, 8.867, 20.18], [1.94, 0.82, 23.415], [2.019, 10.276, 19.753], [1.751, 6.448, 18.121], [3.689, 7.219, 23.847], [3.689, 10.026, 23.787], [7.188, 10.028, 23.795], [7.191, 1.97, 23.846], [3.69, 4.777, 23.792], [7.042, 0.828, 19.429], [7.271, 3.675, 20.172], [1.695, 1.066, 17.96], [8.93, 4.824, 21.839], [9.069, 6.417, 17.913], [8.938, 7.545, 22.031], [8.939, 0.823, 23.417], [5.438, 10.072, 21.834], [9.243, 1.064, 17.737], [7.962, 6.192, 15.017], [5.394, 10.129, 19.721], [0.297, 8.917, 20.209], [1.94, 6.071, 23.42], [0.129, 6.186, 19.989], [3.584, 6.139, 16.29], [8.928, 10.072, 21.833], [4.052, 0.995, 16.479], [7.187, 4.779, 23.801], [5.438, 4.823, 21.838], [5.441, 0.822, 23.419], [1.829, 3.619, 18.338], [5.474, 4.695, 19.698], [3.842, 0.918, 19.354], [3.689, 1.967, 23.845], [0.19, 3.408, 22.319], [0.164, 2.39, 18.577], [2.02, 5.091, 19.691], [1.937, 4.819, 21.837], [5.771, 8.041, 14.859], [3.691, 8.657, 22.316], [1.94, 2.293, 22.028], [5.44, 7.544, 22.034], [1.937, 10.068, 21.832], [3.558, 7.414, 17.738], [8.894, 5.007, 19.682], [0.187, 10.027, 23.785], [0.19, 7.219, 23.845], [1.95, 8.906, 18.263], [0.124, 0.961, 19.99], [0.19, 8.656, 22.315], [3.651, 3.712, 20.198], [7.19, 3.413, 22.322], [8.815, 10.431, 19.737], [7.191, 7.221, 23.848], [3.69, 3.408, 22.319], [0.086, 3.656, 20.197], [5.282, 9.76, 15.839], [0.191, 1.968, 23.844], [8.938, 6.073, 23.422], [5.442, 2.295, 22.033], [3.659, 9.0, 20.237], [7.297, 7.71, 18.374], [5.441, 6.072, 23.423], [8.94, 2.296, 22.031], [0.188, 4.777, 23.79], [7.08, 6.117, 19.61], [3.53, 2.475, 17.907], [3.985, 6.104, 19.302], [1.94, 7.542, 22.03], [5.28, 3.441, 18.115], [7.189, 8.662, 22.319], [9.821, 8.456, 12.546], [9.095, 4.945, 16.104], [8.799, 10.26, 16.128], [4.65, 0.036, 14.051], [3.038, 3.319, 16.073], [6.817, 0.442, 16.353], [7.853, 2.339, 13.593], [0.45, 5.013, 15.492], [8.072, 3.37, 15.438], [7.241, 2.353, 17.589], [7.51, 6.797, 12.25], [3.435, 8.874, 16.196], [5.422, 8.873, 18.049], [0.112, 9.287, 16.253], [1.727, 0.928, 14.943], [6.285, 6.535, 17.023], [3.449, 1.896, 14.613], [1.873, 10.153, 16.411], [9.177, 3.804, 17.992], [0.819, 10.04, 12.111], [2.434, 5.15, 15.102], [8.786, 0.793, 14.411]]}, "structure_after_r2SCAN": {"cell_angstrom": [10.5, 10.5, 29.0], "elements": "O Si O O O O O O O O O O O Si Si Si O O Si Si O O O O Si Si O Si Si O Si O Si O O O O Si O Si Si O O O Si O O O O O Si O O O O O O O Si O Si O Si O O Si Si Si Si O O O Hf O O Hf Hf O O O O O O O O O O O O Hf O O O Hf O Hf O O O O O O Hf O Hf O O Hf Hf Hf O O Hf O O O Hf Hf O O O O Hf O Hf Hf O Hf O Hf O Hf O O Hf Hf O O O Hf O O O Hf O Zr Zr O O O Zr O O Ca O O O O O O Zr Zr O Ca Zr O", "tags": "0110011100010000110011011111000110010011100000101001011000011110001100111112112222211121222111121121222111221121222211221121212211222112221112121111111111111111111111", "positions_angstrom": [[9.02, 7.674, 6.034], [9.027, 7.324, 11.788], [2.664, 6.982, 10.947], [6.569, 7.898, 8.644], [5.704, 0.952, 7.685], [2.981, 9.124, 12.478], [4.962, 0.155, 11.268], [2.453, 1.978, 9.549], [7.184, 9.766, 6.096], [5.627, 4.313, 5.468], [6.888, 3.154, 7.352], [1.115, 3.619, 11.511], [9.786, 10.264, 5.993], [10.114, 6.482, 6.372], [3.222, 9.884, 6.314], [6.782, 3.162, 5.724], [9.14, 3.521, 12.585], [2.466, 6.675, 13.5], [4.653, 4.762, 6.733], [9.652, 3.538, 6.008], [5.641, 6.053, 10.312], [9.974, 5.938, 11.757], [3.261, 10.345, 7.866], [5.884, 2.22, 9.742], [5.998, 6.344, 11.881], [2.415, 6.199, 9.642], [1.829, 9.986, 10.163], [6.264, 7.348, 15.576], [9.175, 4.836, 8.63], [6.327, 1.685, 5.234], [5.993, 0.391, 6.162], [7.111, 10.18, 9.948], [3.855, 10.535, 12.422], [0.166, 2.249, 5.867], [3.303, 5.57, 6.309], [7.052, 8.716, 16.168], [5.41, 5.811, 7.699], [2.508, 6.942, 6.726], [3.229, 4.001, 13.613], [4.551, 3.788, 12.676], [7.748, 8.834, 9.325], [2.224, 7.022, 8.318], [3.272, 8.268, 6.234], [9.987, 6.098, 7.964], [8.67, 9.215, 6.524], [1.891, 0.118, 5.692], [8.652, 7.91, 10.291], [4.352, 3.371, 7.57], [2.792, 1.25, 12.424], [10.084, 5.055, 5.562], [0.534, 0.724, 6.396], [9.682, 4.162, 9.979], [1.067, 7.062, 6.014], [5.319, 2.616, 13.487], [5.669, 4.955, 12.634], [8.748, 9.251, 8.146], [8.274, 3.358, 5.152], [9.363, 3.619, 7.592], [5.638, 2.512, 8.158], [3.854, 3.56, 11.216], [6.305, 0.896, 10.677], [4.86, 7.407, 12.283], [10.082, 4.311, 11.537], [4.597, 10.316, 5.594], [0.81, 0.624, 8.025], [6.348, 6.304, 8.899], [2.405, 3.266, 10.518], [3.263, 7.52, 12.428], [2.168, 0.381, 8.915], [7.698, 5.417, 8.894], [7.224, 1.479, 11.846], [2.309, 4.649, 9.498], [-0.298, 8.026, 18.34], [8.403, 9.291, 18.209], [6.633, 9.188, 20.021], [1.447, 1.164, 23.234], [1.55, 10.573, 19.571], [1.25, 6.73, 17.935], [3.196, 7.563, 23.665], [3.196, 10.37, 23.606], [6.695, 10.372, 23.614], [6.698, 2.313, 23.664], [3.197, 5.12, 23.611], [6.572, 1.143, 19.277], [6.776, 3.985, 19.972], [1.194, 1.306, 17.728], [8.437, 5.167, 21.658], [8.547, 6.732, 17.724], [8.445, 7.888, 21.85], [8.446, 1.166, 23.236], [4.945, 10.415, 21.652], [8.785, 1.336, 17.628], [7.378, 6.368, 14.993], [4.908, 10.468, 19.569], [-0.236, 9.267, 19.97], [1.447, 6.415, 23.238], [-0.376, 6.528, 19.771], [3.083, 6.17, 16.21], [8.436, 10.416, 21.652], [3.628, 1.139, 16.329], [6.694, 5.123, 23.619], [4.946, 5.167, 21.657], [4.948, 1.165, 23.238], [1.384, 3.887, 18.156], [4.972, 4.975, 19.51], [3.339, 1.23, 19.164], [3.196, 2.311, 23.664], [-0.303, 3.751, 22.138], [-0.286, 2.686, 18.409], [1.502, 5.385, 19.509], [1.444, 5.162, 21.656], [5.138, 8.131, 14.77], [3.198, 9.001, 22.135], [1.447, 2.636, 21.846], [4.947, 7.888, 21.852], [1.444, 10.411, 21.651], [3.092, 7.585, 17.542], [8.423, 5.342, 19.504], [-0.306, 10.37, 23.604], [-0.303, 7.563, 23.664], [1.564, 9.162, 18.136], [-0.328, 1.309, 19.848], [-0.303, 9.0, 22.134], [3.171, 4.028, 20.036], [6.697, 3.756, 22.141], [8.359, 10.75, 19.569], [6.698, 7.564, 23.666], [3.197, 3.752, 22.138], [-0.36, 3.998, 20.008], [4.927, 9.912, 15.786], [-0.302, 2.312, 23.663], [8.445, 6.417, 23.241], [4.949, 2.638, 21.852], [3.19, 9.354, 20.094], [6.761, 7.999, 18.277], [4.948, 6.416, 23.242], [8.447, 2.64, 21.85], [-0.305, 5.121, 23.609], [6.604, 6.426, 19.501], [3.045, 2.713, 17.686], [3.488, 6.405, 19.173], [1.446, 7.885, 21.848], [4.769, 3.708, 17.909], [6.696, 9.005, 22.138], [9.784, 8.459, 12.576], [8.703, 5.206, 15.956], [8.33, 10.434, 16.118], [4.436, 0.179, 13.962], [2.436, 3.342, 15.827], [6.418, 0.716, 16.233], [7.664, 2.467, 13.538], [0.047, 5.25, 15.294], [7.754, 3.587, 15.315], [6.781, 2.648, 17.437], [7.492, 6.81, 12.21], [2.991, 9.047, 16.032], [4.936, 9.188, 17.923], [-0.332, 9.358, 16.314], [1.429, 0.86, 14.599], [5.65, 6.788, 17.002], [3.134, 1.957, 14.416], [1.446, 10.308, 16.244], [8.736, 4.107, 17.828], [0.778, 10.072, 12.11], [2.051, 5.239, 14.909], [8.558, 0.944, 14.44]]}, "run_times": ["melt and quench of 2 cells with the learned potential PET-MAD, 64 runs (166 atoms): 1,982 to 6,646 s each on 4 vCPUs (AMD EPYC, Intel Xeon).", "r²SCAN relaxation, 126 runs (166 atoms): 110 to 870 s each on 16 vCPUs (AMD EPYC, Intel Xeon).", "HSE06 single point, 4 runs (166 atoms): 451 to 991 s each on 16 vCPUs (AMD EPYC, Intel Xeon)."]}